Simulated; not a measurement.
{"formula": "HfZrAuC", "space_group": "R3m", "property": "plasma frequency and Fermi velocity", "method": {"name": "r²SCAN", "program": "The DFT code and BoltzTraP2 26.3.1", "known_error": "In our tests on 28 metals, its plasma frequencies missed the measured ones by 13% in the median and were mostly too high, most of all in the magnets Fe and FeSn, at 1.7 and 2.6 times the measured."}, "notes": ["BoltzTraP2 interpolated the bands from 968 irreducible k-points. The sums over the Fermi surface are at 300 K, without spin–orbit coupling. The plasma frequency is Drude's, unscreened. All electrons are taken to have one mean free path λ, which isn't calculated. Correlations that make electrons heavier are left out.", "These are the figures of the magnetic order that is given, and can change much with that order.", "The remaining notes are on the crystal's structure and ground state.", "r²SCAN can give a metal moments that are too large, or that the real one lacks, and can choose the wrong order."], "structure": {"cell": {"a": 3.301, "c": 21.258}, "sites": [["Hf", "3a", 0, 0, 0], ["Zr", "3a", 0, 0, 0.2133], ["Au", "3a", 0, 0, 0.4384], ["C", "3a", 0, 0, 0.61]], "relaxed_in": "r²SCAN", "starting_structure": "a calculated one from the Alexandria database"}, "values": {"plasma_frequency_eV": 3.08, "rms_fermi_velocity_1e5_m_per_s": 3.73, "resistivity_times_mean_free_path_1e-16_ohm_m2": 22.8, "lowest_plasma_frequency_eV": 2.02, "highest_plasma_frequency_eV": 3.49, "resistivity_times_mean_free_path_along_best_axis_1e-16_ohm_m2": 19.2, "resistivity_times_mean_free_path_along_worst_axis_1e-16_ohm_m2": 36.1, "spin_polarisation_of_current_percent": -51}, "ground_state": {"method": "r²SCAN", "program": "dft", "energy_above_hull_meV_per_atom": 104, "magnetic_order": "ferromagnetic"}, "notes_on_the_results": {"notes": ["The plasma frequency is 3.49 eV in the ab plane and 2.02 along c, with a root mean square of 3.08.", "The resistivity times λ is 19.2 × 10⁻¹⁶ Ω m² in the ab plane and 36.1 along c, with a harmonic mean of 22.8.", "The mean plasma frequency is 1.52 eV for the majority spin and 2.67 eV for the minority spin, which add in squares. In these sums the two spins have 0.11 and 0.33 states per eV and atom, with root-mean-square velocities of 3.70 and 3.73 × 10⁵ m/s. With one relaxation time, the current's spin polarisation is 51%, in favour of the minority spin."]}, "run_times": {"this_property": ["r²SCAN single point with band energies, 5 runs (4 atoms, 3,200 k-points, spin-polarised): from 13 s (bands at 320 k-points) to 42 s (bands at 968 k-points) on 16 vCPUs, summing to 2.7 min.", "BoltzTraP2, band interpolation and Boltzmann transport, 3 runs (4 atoms, 6 bands): from 7 s (132 irreducible k-points) to 10 s (968 irreducible k-points) on 4 vCPUs (AMD EPYC), summing to 25 s.", "Together these used 45 vCPU-minutes."]}}